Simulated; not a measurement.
{"formula": "AgCuGe2Te4", "space_group": "Fmm2", "property": "Bader charges", "method": {"name": "r²SCAN+rVV10, with Bader's analysis of the density", "program": "our DFT code", "known_error": "In our tests on over 100 crystals, our DFT code's and VASP's mean charges of an element differed by 0.01 e in the median, and by about 0.3 e at most, in perchlorates, where our DFT code's match a calculation with all the electrons."}, "notes": ["A Bader charge is not an oxidation state: in a salt it's usually smaller, and in an alloy it also counts how the atoms share the space.", "Our own script averages the atoms' charges, and gives any maximum of the density on a bond between two like atoms of a non-metal or metalloid to those atoms.", "Electrons between the atoms, as in an electride, count as an atom's unless the density has a maximum there.", "The values leave out spin–orbit coupling.", "The remaining notes are on the crystal's structure and ground state.", "r²SCAN+rVV10 puts Cu's and Ag's filled d levels too high, so such a compound's gap is typically 0.6 to 1.1 eV too narrow, and can close."], "structure": {"cell": {"a": 8.395, "b": 9.968, "c": 10.892}, "sites": [["Ag", "4a", 0, 0, 0], ["Cu", "4a", 0, 0, 0.4897], ["Ge", "8b", 0.25, 0.25, 0.2517], ["Te", "8c", 0, 0.2349, 0.5928], ["Te", "8d", 0.2388, 0, 0.3453]], "relaxed_in": "r²SCAN+rVV10", "starting_structure": "a calculated one from the Alexandria database"}, "values": {"mean_charges_e": {"Ag": 0.15, "Cu": 0.22, "Ge": 0.38, "Te": -0.28}, "mean_basin_volumes_Å3": {"Ag": 24.1, "Cu": 16.9, "Ge": 22.4, "Te": 35.5}}, "ground_state": {"method": "r²SCAN+rVV10", "program": "our DFT code", "energy_above_hull_meV_per_atom": 81, "magnetic_order": "none"}, "run_times": {"this_property": ["Our DFT code, r²SCAN+rVV10 single point with Bader charges (8 atoms, 432 k-points): 22 s on 16 vCPUs (AMD EPYC)."]}}